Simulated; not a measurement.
{"formula": "Ba3PdP4", "space_group": "Immm", "property": "Bader charges", "method": {"name": "r²SCAN+rVV10, with Bader's analysis of the density", "program": "our DFT code", "known_error": "In our tests on over 100 crystals, our DFT code's and VASP's mean charges of an element differed by 0.01 e in the median, and by about 0.3 e at most, in perchlorates, where our DFT code's match a calculation with all the electrons."}, "notes": ["A Bader charge is not an oxidation state: in a salt it's usually smaller, and in an alloy it also counts how the atoms share the space.", "Our own script averages the atoms' charges, and gives any maximum of the density on a bond between two like atoms of a non-metal or metalloid to those atoms.", "Electrons between the atoms, as in an electride, count as an atom's unless the density has a maximum there."], "values": {"mean_charges_e": {"Ba": 1.29, "Pd": -0.25, "P": -0.91}, "mean_basin_volumes_Å3": {"Ba": 28.4, "Pd": 23.6, "P": 27.3}}, "structure": {"cell": {"a": 5.023, "b": 5.484, "c": 15.839}, "sites": [["Ba", "2a", 0, 0, 0], ["Ba", "4j", 0.5, 0, 0.3097], ["Pd", "2c", 0.5, 0.5, 0], ["P", "8l", 0, 0.2961, 0.3859]], "relaxed_in": "r²SCAN+rVV10", "starting_structure": "a calculated one from the Alexandria database"}, "ground_state": {"method": "r²SCAN+rVV10", "program": "our DFT code", "energy_above_hull_meV_per_atom": 72, "magnetic_order": "none"}, "run_times": {"this_property": ["Our DFT code, r²SCAN+rVV10 single point with Bader charges (8 atoms, 400 k-points): 27 s on 4 vCPUs (AMD EPYC)."]}}